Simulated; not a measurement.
{"formula": "MgPd2Sb", "space_group": "Fm-3m", "property": "phonon-limited electrical resistivity", "method": {"name": "Harmonic phonons and their coupling to the electrons by linear response in r²SCAN, without spin–orbit coupling, and then the Boltzmann equation, whose result our own script scales to the converged plasma energy", "program": "dft", "known_error": "In our tests it gave 0.35 to 1.6 times the measured resistivities of 37 compounds, and typically 0.85 times."}, "notes": ["The mesh of phonons stands for a supercell 14 Å wide. The electrons' smearing of 0.4 eV, with which the phonons were calculated, can hide a weak charge-density wave. For the sums over the Fermi surface, the phonons and their coupling were interpolated onto a much denser mesh.", "The wire is a square one along an edge of the cubic cell, whose walls scatter every electron diffusely. Wires in other directions may differ: in our two tests on cubic metals, they gave up to 7% more in NiAl, and about twice as much in ReO₃.", "In our tests on 20 superconductors, λ in r²SCAN was typically 1.5 times the value inferred from experiment."], "structure": {"cell": {"a": 6.49}, "sites": [["Mg", "4a", 0, 0, 0], ["Pd", "8c", 0.25, 0.25, 0.25], ["Sb", "4b", 0.5, 0.5, 0.5]], "relaxed_in": "r²SCAN", "starting_structure": "a calculated one from the Materials Cloud three-dimensional crystals database, as copied in the data set Massive Atomic Diversity"}, "values": {"resistivity_300K_microohm_cm": 30, "resistivity_rise_300K_percent_per_K": 0.34, "resistivity_77K_microohm_cm": 6.8, "resistivity_of_8nm_wire_along_best_of_three_axes_300K_microohm_cm": 47, "current_weighted_mean_free_path_300K_nm": 4.8, "drude_lifetime_300K_fs": 4.8, "electronic_thermal_conductivity_by_wiedemann_franz_300K_W_per_m_K": 25, "plasma_energy_eV": 5.8, "root_mean_square_fermi_speed_1e6_m_per_s": 0.86, "states_of_both_spins_at_fermi_level_per_eV_per_atom": 0.3, "electron_phonon_coupling_lambda": 0.8, "transport_electron_phonon_coupling": 0.95, "phonon_energy_below_which_half_of_the_transport_coupling_lies_meV": 5.9, "phonon_energy_below_which_half_of_the_resistivity_at_77K_lies_meV": 5.7}, "measured": ["Measured: electron–phonon coupling constant 0.53 (polycrystal, by McMillan's formula, inverted McMillan formula).", "Measured: electron–phonon coupling constant 0.56 (full Heusler (MnCu2Al type), ceramic, by McMillan's formula, heat capacity with inverted McMillan formula)."], "ground_state": {"method": "r²SCAN", "program": "dft", "energy_above_hull_meV_per_atom": 31, "magnetic_order": "none"}, "notes_on_the_results": {"notes": ["In μΩ cm, the resistivity is 1207 times the transport coupling, λ_tr, over the square of the plasma energy in eV, times 0.99 for how fully 300 K excites the phonons, and times 0.89 for the rest: the current favours the states that scatter least, and the bands change within kT of the Fermi level. The rise with temperature and the value at 77 K are by Ziman's formula, which at 77 K lay 10 to 80% above the full Boltzmann equation in our tests.", "The mean free path isn't scaled to the converged plasma energy, and its convergence with the mesh for the Fermi surface wasn't checked. With an eighth of the points on the mesh for the Fermi surface, the resistivity comes out 2% lower, and the wire's differs by under 1%. The full mesh's density of states is within 3% of the converged one. The phonons' own mesh wasn't refined. The phonons were calculated directly at none of the wavevectors that would double the primitive cell, so an instability there could be missed."]}, "run_times": {"this_property": ["r²SCAN single point (4 atoms, 5×5×5 k-mesh): 5 s on 4 vCPUs (AMD EPYC).", "r²SCAN relaxation, 2 runs (4 atoms, 4 steps): 8 s (8×8×8 k-mesh) and 14 s (15×15×15 k-mesh) on 4 vCPUs (AMD EPYC).", "r²SCAN DFPT electron–phonon coupling with its ground state, Boltzmann resistivity and Eliashberg equations (4 atoms, 9×9×9 k-mesh, 3×3×3 q-mesh, 22×22×22 fine k- and q-mesh): 6.4 min on 16 vCPUs (AMD EPYC).", "Together these used 1.7 vCPU-hours."]}}